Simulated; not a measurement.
{"formula": "TlW(PO4)2", "space_group": "P-1", "property": "effective masses", "method": {"name": "r²SCAN+U without spin–orbit coupling or phonons, as the bare bands' conductivity masses, averaged over each edge's carriers at 300 K", "program": "The DFT code and BoltzTraP2 26.3.1"}, "notes": ["A carrier's mass is the harmonic mean over directions.", "The distance to the next band is the least at one k-point, among the states within 0.1 eV of the edge.", "A density-of-states mass is that of one band with both spins which would hold as many carriers.", "Spin–orbit coupling on its heavy atoms can change the masses markedly.", "The moments are held in their order, which a real crystal may have lost at 300 K. Another order, even of nearly the same energy, can halve or double a heavy mass.", "These masses can depend strongly on the U, and with the same U two codes differed by a quarter in one of our tests. Real carriers in such a crystal may hop as small polarons, which are left out.", "Coordinates of k are in the reciprocal axes of the conventional cell.", "The remaining notes are on the crystal's structure and ground state.", "The gap in r²SCAN+U may be too narrow, but a U on Mo or W can also open a gap in a crystal that is really a metal.", "The magnetic orders were compared without spin–orbit coupling, which is strong on W, and can change which is lowest.", "r²SCAN+U can choose the wrong magnetic order, or give one to a crystal that really has none.", "A U can give moments to a compound with one d electron that really has none, as it does the metal SrVO₃, and VO₂, whose ions really pair.", "With a U, an order of the d orbitals can distort a crystal far more than it really does."], "caution": "Some of these results are doubtful; see the notes after them.", "structure": {"cell": {"a": 4.868, "b": 4.879, "c": 8.973, "alpha": 105.07, "beta": 90.14, "gamma": 119.21}, "sites": [["Tl", "1a", 0, 0, 0], ["W", "1f", 0.5, 0, 0.5], ["P", "2i", 0.225, 0.4661, 0.7045], ["O", "2i", 0.1133, 0.8435, 0.3541], ["O", "2i", 0.2402, 0.7244, 0.6295], ["O", "2i", 0.301, 0.5879, 0.8772], ["O", "2i", 0.4596, 0.356, 0.6287]], "relaxed_in": "r²SCAN+U (U = 3 eV on W)", "starting_structure": "a calculated one from the Alexandria database"}, "values": {"electron_mass_mₑ": 3.0, "electron_masses_by_direction_mₑ": {"at 15° from a": 1.5, "at 13° from the normal to the ac plane": 4.2, "at 8° from c": 9.1}, "electron_density_of_states_mass_mₑ": 1.8, "effective_density_of_conduction_states_at_300_K_per_cm3": 6.3e+19, "conduction_bottom_at": "zone-boundary point k = (0, 0.5, −0.5)", "distance_to_the_next_conduction_band_of_its_spin_eV": 0.39, "distance_to_the_conduction_bottom_of_the_other_spin_eV": 0.49, "hole_mass_mₑ": 6.4, "hole_masses_by_direction_mₑ": {"at 23° from the normal to the ac plane": 2.9, "at 4° from a": 10, "at 5° from the normal to the ab plane": 43}, "hole_density_of_states_mass_mₑ": 5.7, "effective_density_of_valence_states_at_300_K_per_cm3": 3.4e+20, "valence_top_at": "zone-boundary point k = (0, 0.5, 0)", "distance_to_the_next_valence_band_of_its_spin_eV": 0.93, "distance_to_the_valence_top_of_the_other_spin_eV": 0.98}, "ground_state": {"method": "r²SCAN+U", "program": "dft", "energy_above_hull_meV_per_atom": 9, "magnetic_order": "ferromagnetic", "kind_of_order_is_decided_in_this_method": false}, "notes_on_the_results": {"notes": ["The remaining notes are on the crystal's structure and ground state.", "The crystal's relaxation began in space group R-3 with 12 atoms in the primitive cell, and didn't keep that symmetry.", "The magnetic order is undecided, since the lowest states are too close to rank with confidence."], "on_the_method": {"known_error": "We have no test on magnets or on bands as narrow as its holes', whose masses depend strongly on the functional and the U, and whose real carriers often hop as small polarons."}}, "run_times": {"this_property": ["r²SCAN+U single point with band energies, 6 runs (12 atoms, 224 k-points, spin-polarised): from 9 s (bands at 1 k-point) to 39 s (bands at 320 k-points) on 16 vCPUs, summing to 2.3 min.", "BoltzTraP2, band interpolation and Boltzmann transport (12 atoms, 4 bands, 443 irreducible k-points): 12 s on 4 vCPUs (AMD EPYC).", "Together these used 37 vCPU-minutes."]}}